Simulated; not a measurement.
{"formula": "LaSe", "space_group": "Fm-3m", "property": "relaxed structure and ground state", "method": {"name": "BEEF-vdW", "program": "VASP 6.6.1", "in_general": "The crystal is relaxed with density functional theory in VASP, a plane-wave PAW code, using BEEF-vdW, a nonlocal van der Waals functional that was trained on molecules, solids and surfaces, with spin. DFT starts from a learned potential's guess (PET-MAD or PET-OMat) where that lies near the starting structure, and from the starting structure too where the guess goes far. A few collinear magnetic orders are tried wherever a moment survives, and the relaxation keeps the starting symmetry unless such an order lowers it. All this is at 0 K, for perfectly ordered crystals, without zero-point energy, spin–orbit coupling or a Hubbard U. VASP gives the energies, forces and stresses, and our own optimiser moves the atoms and the cell, with the stress corrected for the finite cutoff."}, "structure": {"cell": {"a": 6.139}, "sites": [["La", "4a", 0, 0, 0], ["Se", "4b", 0.5, 0.5, 0.5]], "relaxed_in": "BEEF-vdW", "starting_structure": "a measured one from the Crystallography Open Database", "before_relaxation": {"space_group": "Fm-3m", "cell": {"a": 6.044}, "sites": [["La", "4a", 0, 0, 0], ["Se", "4b", 0.5, 0.5, 0.5]]}}, "values": {"volume_Å3_per_atom": 28.92, "density_g_per_cm3": 6.25, "formation_energy_eV_per_atom": -1.979, "band_gap_eV": 0.0, "magnetic_order": "none"}, "measured": ["Measured at an unlisted temperature: a = 6.044 Å (Inorganic Materials (USSR) 5, 217, 1969; COD 1539378). The relaxed volume is 4.8% larger."], "notes_on_the_results": {"notes": ["Relaxed LaSe: space group Fm-3m, 2 atoms in the primitive cell, 28.92 Å³ per atom, 6.25 g/cm³", "Neighbours: La has 6 Se at 3.07 Å [LaSe₆ octahedron]. Se has 6 La at 3.07 Å.", "Formation energy: −1.979 eV per atom, from double hcp La (space group P6_3/mmc) and trigonal Se (space group P3_121).", "Magnetism: no moments. No lower state came from starting with parallel spins. The first, coarse run had moments, which died in the relaxation.", "Band gap (BEEF-vdW): none, so it is a metal. The density of states at the Fermi level, averaged over about 0.1 eV, is 0.77 per eV per atom."]}, "run_times": {"this_calculation": ["VASP, BEEF-vdW single point, 3 runs (2 atoms, light settings): from 11 s (9×9×9 k-mesh, spin-polarised) to 16 s (5×5×5 k-mesh, spin-polarised) on 16 vCPUs, summing to 40 s.", "The learned potential PET-OMat, finite-difference Hessian to precondition DFT's relaxation, 3 runs (2 atoms): 9 to 12 s each on 4 vCPUs (AMD EPYC), summing to 30 s.", "VASP, BEEF-vdW relaxation, 3 runs (2 atoms, 3 steps): from 52 s to 56 s (both of those: 9×9×9 k-mesh, spin-polarised) on 16 vCPUs, summing to 2.7 min.", "VASP, BEEF-vdW single point with band energies (2 atoms, 9×9×9 k-mesh, bands at 72 k-points): 22 s on 16 vCPUs (Intel Xeon).", "Together these used 61 vCPU-minutes."]}}